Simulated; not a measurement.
{"formula": "Al2SiTe", "space_group": "I-42d", "property": "electric field gradients and quadrupole couplings", "method": {"name": "r²SCAN+rVV10", "program": "dft", "known_error": "In our tests on 74 crystals, 83 quadrupole couplings of various elements lay typically 10% from the measured ones, and within 25% four times in five, though small ones can be far off."}, "notes": ["The gradients are for atoms at rest. Vzz is the tensor's principal value of largest size. A coupling is the size of eQVzz/h, for the isotope's tabulated quadrupole moment Q (Stone, IAEA, INDC(NDS)-0833, 2021).", "Spin–orbit coupling is left out, which can move the gradients at and beside Te. In our tests it moved some heavy elements' by next to nothing, and Bi's in Bi₂Se₃ by over half.", "The remaining notes are on the crystal's structure and ground state.", "The gap in r²SCAN+rVV10 is typically 20 to 30% too narrow, by our tests.", "With spin–orbit coupling a gap in r²SCAN+rVV10 is usually too narrow, so it needn't be nearer the real one than the gap without."], "structure": {"cell": {"a": 5.941, "c": 11.883}, "sites": [["Al", "8d", 0.2047, 0.25, 0.125], ["Si", "4a", 0, 0, 0], ["Te", "4b", 0, 0, 0.5]], "relaxed_in": "r²SCAN+rVV10", "starting_structure": "a calculated one from the Alexandria database"}, "values": {"sites": {"Al": {"Vzz_1e21_V_per_m2": -5.16, "asymmetry": 0.5, "Vzz_axis": "at 30° to its shortest bond (to Si)", "isotope": "27Al", "quadrupole_coupling_size_MHz": 18.3, "highest_NQR_line_MHz": 5.25}, "Si": {"Vzz_1e21_V_per_m2": -0.173, "asymmetry": 0.0}, "Te": {"Vzz_1e21_V_per_m2": -2.01, "asymmetry": 0.0}}}, "ground_state": {"method": "r²SCAN+rVV10", "program": "dft", "energy_above_hull_meV_per_atom": 41, "magnetic_order": "none"}, "notes_on_the_results": {"notes": ["By Löwdin's projections, Al's p orbital along the axis of Vzz holds 0.75 electrons, and the two across it 0.53 each on average. These counts move charge from anions to cations, so they compare only between sites with like neighbours, and to about 0.03 electron. In our tests such counts followed large changes of a gradient, but not always those of about 10%."]}, "run_times": {"this_property": ["r²SCAN+rVV10 single point with electric field gradients (8 atoms, 200 k-points): 17 s on 4 vCPUs (AMD EPYC).", "r²SCAN+rVV10 single point (8 atoms, 200 k-points): 20 s on 4 vCPUs (AMD EPYC).", "Together these used 2.5 vCPU-minutes."]}}